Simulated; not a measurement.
{"formula": "BaSr2Mg2", "space_group": "P4/mbm", "property": "electric field gradients and quadrupole couplings", "method": {"name": "r²SCAN", "program": "dft", "known_error": "In our tests on 74 crystals, 83 quadrupole couplings of various elements lay typically 10% from the measured ones, and within 25% four times in five, though small ones can be far off."}, "notes": ["The gradients are for atoms at rest. Vzz is the tensor's principal value of largest size. A coupling is the size of eQVzz/h, for the isotope's tabulated quadrupole moment Q (Stone, IAEA, INDC(NDS)-0833, 2021)."], "caution": "Some of these results are doubtful; see the notes after them.", "values": {"sites": {"Ba": {"Vzz_1e21_V_per_m2": 1.32, "asymmetry": 0.0, "isotope": "137Ba", "quadrupole_coupling_size_MHz": 7.5, "highest_NQR_line_MHz": 3.75}, "Sr": {"Vzz_1e21_V_per_m2": 2.58, "asymmetry": 0.78, "isotope": "87Sr", "quadrupole_coupling_size_MHz": 19.0, "highest_NQR_line_MHz": 3.01}, "Mg": {"Vzz_1e21_V_per_m2": -0.23, "asymmetry": 0.07, "Vzz_axis": "at right angles to c", "isotope": "25Mg", "quadrupole_coupling_size_MHz": 1.08, "highest_NQR_line_MHz": 0.325}}}, "structure": {"cell": {"a": 10.183, "c": 3.97}, "sites": [["Ba", "2a", 0, 0, 0], ["Sr", "4g", 0.1318, 0.6318, 0], ["Mg", "4h", 0.3365, 0.8365, 0.5]], "relaxed_in": "r²SCAN", "starting_structure": "a calculated one from the Alexandria database"}, "ground_state": {"method": "r²SCAN", "program": "dft", "energy_above_hull_meV_per_atom": 68, "magnetic_order": "none"}, "notes_on_the_results": {"notes": ["At Mg, a coarser mesh of k-points changes the gradient by 6%.", "Among the atoms of Mg, Vzz lies along 2 different directions.", "At Ba and Sr, a coarser mesh of k-points may change the gradient by up to a quarter, or by 0.04 × 10²¹ V/m² where it is small."]}, "run_times": {"this_property": ["r²SCAN single point with electric field gradients, 2 runs (10 atoms): 14 s (450 k-points) and 15 s (896 k-points) on 16 vCPUs (Intel Xeon)."]}}